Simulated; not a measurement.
{"formula": "CsCu2Sc3Te6", "space_group": "C2/m", "property": "Bader charges", "method": {"name": "r²SCAN+rVV10, with Bader's analysis of the density", "program": "our DFT code", "known_error": "In our tests on over 100 crystals, our DFT code's and VASP's mean charges of an element differed by 0.01 e in the median, and by about 0.3 e at most, in perchlorates, where our DFT code's match a calculation with all the electrons."}, "notes": ["Sites are numbered by element in the order of the structure's list, and are given only where an element's atoms differ by 0.05 e or more.", "A Bader charge is not an oxidation state: in a salt it's usually smaller, and in an alloy it also counts how the atoms share the space.", "Our own script averages the atoms' charges, and gives any maximum of the density on a bond between two like atoms of a non-metal or metalloid to those atoms.", "The values leave out spin–orbit coupling.", "The remaining notes are on the crystal's structure and ground state.", "r²SCAN+rVV10 puts Cu's and Ag's filled d levels too high, so such a compound's gap is typically 0.6 to 1.1 eV too narrow, and can close.", "With spin–orbit coupling a gap in r²SCAN+rVV10 is usually too narrow, so it needn't be nearer the real one than the gap without."], "values": {"mean_charges_e": {"Cs": 0.8, "Cu": 0.14, "Sc": 1.68, "Te": -1.02}, "charges_of_unlike_sites_e": {"Te1": -1.19, "Te2": -0.81, "Te3": -1.06}, "mean_basin_volumes_Å3": {"Cs": 39.2, "Cu": 15.1, "Sc": 11.6, "Te": 40.6}}, "structure": {"cell": {"a": 17.808, "b": 4.14, "c": 10.281, "beta": 113.4}, "sites": [["Cs", "2a", 0, 0, 0], ["Cu", "4i", 0.2744, 0, 0.0835], ["Sc", "2c", 0, 0, 0.5], ["Sc", "4i", 0.2883, 0, 0.3651], ["Te", "4i", 0.1401, 0, 0.4225], ["Te", "4i", 0.2981, 0, 0.8517], ["Te", "4i", 0.4267, 0, 0.2848]], "relaxed_in": "r²SCAN+rVV10", "starting_structure": "a calculated one from the Materials Project"}, "ground_state": {"method": "r²SCAN+rVV10", "program": "our DFT code", "energy_above_hull_meV_per_atom": 0, "magnetic_order": "none"}, "run_times": {"this_property": ["Our DFT code, r²SCAN+rVV10 single point with Bader charges (12 atoms, 108 k-points): 17 s on 16 vCPUs (AMD EPYC)."]}}